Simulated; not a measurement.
{"formula": "SrSc2MgAu4", "space_group": "R-3m", "property": "Mössbauer parameters", "of": {"nucleus": "197Au"}, "method": {"name": "r²SCAN", "program": "dft", "known_error": "Those of linear gold(I) were 11 to 38% too small, and those of square-planar gold(III) up to 1.9 mm/s off, most of all where the measured one is near zero."}, "notes": ["Spin–orbit coupling is left out, which can move the gradients at and beside Au. In our tests it moved some heavy elements' by next to nothing, and Bi's in Bi₂Se₃ by over half.", "The line was fitted to shifts from −1.47 to +2.45 mm/s, so one outside that range may be further off."], "values": {"sites": {"Au1": {"isomer_shift_mm_per_s": null, "quadrupole_splitting_mm_per_s": 0.2, "Vzz_1e21_V_per_m2": 1.89, "asymmetry": 0, "Vzz_axis": "along c (towards a neighbouring Sc)"}, "Au2": {"isomer_shift_mm_per_s": null, "quadrupole_splitting_mm_per_s": 0.11, "Vzz_1e21_V_per_m2": 1.01, "asymmetry": 0, "Vzz_axis": "along c (towards a neighbouring Mg)"}}}, "structure": {"cell": {"a": 4.693, "c": 27.539}, "sites": [["Sr", "3a", 0, 0, 0], ["Sc", "6c", 0, 0, 0.2348], ["Mg", "3b", 0, 0, 0.5], ["Au", "6c", 0, 0, 0.1305], ["Au", "6c", 0, 0, 0.4017]], "relaxed_in": "r²SCAN", "starting_structure": "a calculated one from the Alexandria database"}, "ground_state": {"method": "r²SCAN", "program": "dft", "energy_above_hull_meV_per_atom": 70, "magnetic_order": "none"}, "notes_on_the_results": {"notes": ["The parameters are for atoms at rest. Velocities are for the γ ray of 77.3 keV. The splitting has the sign of eQVzz, for the ground level's tabulated quadrupole moment Q of +547 mb (Stone, IAEA, INDC(NDS)-0833, 2021). A site's number counts its element's sites in the structure's order.", "At Au1 the isomer shift comes out as +5.06 mm/s.", "At Au2 the isomer shift comes out as +6.95 mm/s.", "By Löwdin's projections in the DFT code, Au1's d orbitals hold 9.66 electrons, and dxy + dx²−y² − (dxz + dyz)/2 − dz² is 0.00, with z along the axis of Vzz; Au2's d orbitals hold 9.66 electrons, and dxy + dx²−y² − (dxz + dyz)/2 − dz² is −0.05, with z along the axis of Vzz. These counts move charge from anions to cations, so they compare only between sites with like neighbours, and to about 0.03 electron. A positive imbalance makes Vzz more positive, but uneven p orbitals, which aren't counted, often outweigh it.", "The isomer shift is against a source in Pt, from the density at the nucleus by a straight line that is fitted to the measured shifts of 12 sites. It misses those by nearly a fifth of their range, so the shift isn't given as a value."]}, "run_times": {"this_property": ["r²SCAN single point with electric field gradients (8 atoms, 2,700 k-points): 85 s on 4 vCPUs (Intel Xeon).", "r²SCAN single point with electric field gradients on a coarser k-mesh as a check (8 atoms, 1,323 k-points): 44 s on 4 vCPUs (Intel Xeon).", "r²SCAN single point (8 atoms, 578 k-points): 47 s on 4 vCPUs (Intel Xeon).", "Together these used 12 vCPU-minutes."]}}